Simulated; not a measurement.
{"formula": "FrCeZnSe3", "space_group": "Cmcm", "property": "refractive index and optical absorption", "method": {"name": "r²SCAN+rVV10 by independent particles, moved to HSE06's gap, without excitons, local fields, phonons or spin–orbit coupling", "program": "dft", "known_error": "We have no test on magnets, and in our tests on 54 other crystals with direct gaps over 1.2 eV, it missed the refractive index measured below the gap by 3% on average."}, "notes": ["Spin–orbit coupling, which is left out, splits a partly filled f shell, and may change the gap and this spectrum markedly.", "The onsets share the error of HSE06's gap. We have no test on such magnets, and in our tests on 44 magnetic insulators of 3d metals HSE06 missed the measured gap by 0.7 eV on average.", "The remaining notes are on the crystal's structure and ground state.", "Nearly all the compounds of Fr from which the hull is built are copies of like elements' compounds, so a missing competing phase is likelier than usual.", "r²SCAN leaves the 4f electron of trivalent Ce at the Fermi level, which can make an insulator a metal. A partly filled 4f shell has several states in r²SCAN, and a calculation can end in one that is up to 0.1 eV per atom above the lowest.", "r²SCAN+rVV10 can choose the wrong magnetic order, or give one to a crystal that really has none."], "caution": "Some of these results are doubtful; see the notes after them.", "values": {"refractive_index_at_long_wavelengths": 2.11, "electronic_permittivity": 4.46, "refractive_index_at_589_nm": 2.18, "refractive_index_at_589_nm_by_polarisation": {"along a": 2.21, "along b": 2.11, "along c": 2.21}, "birefringence_at_long_wavelengths": 0.091, "birefringence_at_589_nm": 0.105, "abbe_number": 24, "onset_of_direct_absorption_at_1_per_μm_eV": 3.12, "onset_above_band_gap_eV": 0.08, "onset_of_direct_absorption_at_10_per_μm_eV": 4.85, "direct_absorption_at_589_nm_per_μm": 0, "efficiency_of_an_ideal_solar_cell_0.5_μm_thick_by_direct_absorption_percent": 1.6}, "structure": {"cell": {"a": 4.275, "b": 16.035, "c": 11.327}, "sites": [["Fr", "4c", 0, 0.2607, 0.25], ["Ce", "4a", 0, 0, 0], ["Zn", "4c", 0, 0.5409, 0.25], ["Se", "4c", 0, 0.9485, 0.25], ["Se", "8f", 0, 0.3803, 0.5666]], "relaxed_in": "r²SCAN+rVV10", "starting_structure": "a guess, made by putting other elements into another crystal's structure, with its cell estimated from like compounds, by learned potentials and a fit to DFT's volumes"}, "ground_state": {"method": "r²SCAN+rVV10", "program": "dft", "energy_above_hull_meV_per_atom": 0, "magnetic_order": "antiferromagnetic"}, "notes_on_the_results": {"notes": ["Every transition is moved up by 2.01 eV, which makes the least direct gap 3.05 eV, as in HSE06. That is also its band gap.", "The transition across r²SCAN+rVV10's least direct gap is weak: its Kane energy 2|p|²/m is 0.01 eV, as a mean over polarisations (0.00 along a, 0.01 along b and 0.02 along c). That is summed over the 2 transitions within about 0.03 eV of the lowest. The first transition at that point whose mean Kane energy is 1 eV or more lies 1.66 eV higher.", "Some polarisation reaches 1 per μm at 3.11 eV, and at 3.72 eV all of them do, a spread of 0.61 eV. By axis, it is first reached at 3.11 eV along a, 3.72 eV along b and 3.11 eV along c. In between, the strongest absorption falls back to 0.22 per μm, at 3.24 eV.", "Up to 10 eV, the mean ε₂, smoothed by 0.1 eV, has peaks of 7.1 at 6.7 eV and 7.3 at 8.4 eV.", "Sunlight (AM1.5G) offers 1.6 mA/cm² above the band gap of 3.05 eV, of which a film 500 nm thick on a mirror, with no reflection at its front, absorbs 0.6. With only the radiative loss of a perfect absorber with that gap, a film's efficiency would be 1.6%. That is as uncertain as the absorption near the edge.", "The shift exceeds the gap that it corrects, so the strength of the absorption near the edge is uncertain. Where that absorption is strong, the index is uncertain too, even at long wavelengths. In a magnet one shift for all transitions is crude, and those within an ion's own shell, which colour many such crystals, are missing. r²SCAN+rVV10 misplaces the f levels of Ce, so the transitions from or to them are unreliable.", "The remaining notes are on the crystal's structure and ground state.", "Beside the open 4f shell of trivalent Ce, the gap in r²SCAN+rVV10 usually opens at the 4f levels, and one of this size was typically a third of HSE06's in our tests."]}, "run_times": {"this_property": ["HSE06 single point with band energies (24 atoms, 6 k-points, bands at 3 k-points, spin-polarised): 17 min on 32 vCPUs (AMD EPYC).", "r²SCAN+rVV10 single point with independent-particle optics, 2 runs (24 atoms, 72 k-points, spin-polarised): 3.8 min (1 k-point for the optics, 87 empty bands) and 54 min (182 empty bands, k·p interpolation between the k-points) on 16 vCPUs.", "Together these used 25 vCPU-hours."]}}